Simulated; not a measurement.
{"what": "The least recoil energy that knocks F off a surface, as in sputtering and in the ion step of plasma atomic layer etching", "surface": "α-quartz SiO₂(0001) with 9.7 geminal silanols per nm², then modified (added HF: 1 in the cell, or 0.7 per nm²)", "kick": "It's given to the F atom, along the outward normal.", "series": "Other records change the material, its ending, the modifier, its coverage, the kicked atoms or the angle.", "method": "Born–Oppenheimer molecular dynamics in plane-wave PAW DFT, with r²SCAN in VASP, a cutoff of 400 eV and no dipole correction. It has Γ alone, Gaussian smearing of 0.08 eV, whose free energy it follows, and the PAW files F, H, O and Si.", "search": "The kicked atoms are given one common velocity, and the rest start still, at 0 K. Velocity Verlet moves them on VASP's forces, with no thermostat and a time step that keeps each move under about 0.1 Å. As bonds stretch, the electrons are solved again from spin-polarised starts, and a lower state is taken. A trial near the threshold then goes back to about where that state became the lower. The energy that it still gains is added to the outward motion of the kicked atoms and their ligands. A trial ends once the leading atom has turned back, or has come clear, with whatever it carries, by 2.5 Å more than the covalent radii's sum and at least 4 Å, or by 0.8 Å less once it's over the whole slab and pulled by under 0.2 eV/Å. One that does neither in 1.6 ps or 700 steps, or that nears the slab's next image, counts as not leaving. One that is clear counts as leaving if it has energy to spare. That is its kinetic energy along the normal, less the binding that remains and the numerical drift of the total energy, of which a hot molecule, or one with atoms that weren't kicked, is charged only its rise's share. The binding comes from the slab and the fragment calculated apart, each neutral and as it stands. Kicks are tried until one that takes it off and one that doesn't lie within 6%. That assumes that a stronger kick never does less, which can fail where the atom runs into others or can take them with it. Where that seemed likely, a weaker kick was tried too.", "limits": "This is one site and one direction, and counts only the first flight. What leaves is taken to be neutral, and the electrons stay in their lowest state that was found. Their total spin is free to change, which a real flight may be too quick for, and would then cost more. There are no vibrations, which would spread the threshold, and no spin–orbit coupling, which would lower it for a heavy open-shell atom. It isn't the ion energy at which sputtering begins, since an ion passes on only part of its energy, and that has to be turned outwards.", "check_against_measurements": "Three thresholds in r²SCAN were checked against electron-beam damage. A threshold's largest part is the energy to free an atom, which was checked by 24 elements' cohesive energies, without zero-point or spin–orbit terms. In r²SCAN those are a mean of 0.36 eV (6%) off, and the differences between elements 0.51 eV (25%), of which 94% have the right sign. The three thresholds meet the marks that were set beforehand, and those differences miss theirs, of 20%. Neither check has a surface of this sort, so it's unchecked.", "slab": "FH₂₉O₈₄Si₃₅, over 144 Å². The slab was cut from the bulk crystal, with five planes of Si. Its lowest layers are held at the bulk's places, and their cut bonds are capped with OH. Its top was annealed with the learned potential PET-MAD-S 1.6, and r²SCAN+rVV10 then chose among several forms. The modified layer is the lowest, in r²SCAN+rVV10 in our DFT code, of those that learned potentials proposed after 3,662 trial structures. A plasma leaves a layer that is less ordered, and often thicker. Its lattice is r²SCAN+rVV10's, from our DFT code. Its free atoms were relaxed in r²SCAN in VASP, to a largest force of 0.04 eV/Å.", "threshold_in_r²SCAN": {"eV": 10.0, "between_eV": [9.687, 10.22], "found": "where the spare energy vanishes, by interpolation", "the_F_leaves_just_above_it_as": "F", "ratio_to_the_frozen_removal_energy": 1.41}, "the_kicked_atoms": {"about": "In r²SCAN, before the kick. Bonds are judged by distance, up to 1.25 times the covalent radii's sum, but none is counted between a compound's cations, and only one for an H on a non-metal. Bader's charges scatter by about 0.1 e between like atoms.", "kicked_mass_Da": 19.0, "depth_of_the_F_under_the_highest_atom_Å": 2.44, "bonds_to_the_rest_Å": {"F–Si": [1.59]}, "Bader_charges_e": {"the_kicked_F": -0.84, "mean_of_the_atoms_that_hold_it": {"Si": 3.24}}, "the_slab's_gap_on_these_k_points_eV": 6.43}, "frozen_removal_energy": {"about": "The energy to take the kicked atoms far away with every atom frozen, theirs and the slab's, as single points on the r²SCAN structure. The slab and the free atoms are each neutral, and each the lowest that a few starting spins led to. The other methods start from r²SCAN's electronic states, and only rVV10 has long-range dispersion. Nothing relaxes, so it's more than a desorption energy.", "eV": {"r²SCAN": 7.09, "r²SCAN+rVV10": 7.15, "PBEsol": 7.37, "RPBE": 6.67, "HSE06": 6.92}, "the_methods": "agree that it costs energy", "spread_eV": 0.7, "spread_%_of_r²SCAN's": 9.9, "moments_in_r²SCAN_μB": {"free F": 1, "the slab that is left": 1.0}}, "trials_in_r²SCAN": [{"kick_eV": 9.687, "outcome": "F comes clear, but would fall back", "after_fs": 92, "steps_calculated": 73, "highest_rise_Å": 4.28, "kinetic_energy_along_the_normal_eV": 0.63, "binding_that_remains_eV": 0.86, "spare_eV": -0.34, "gained_by_changes_of_spin_state_eV": 0.02, "drift_of_the_total_energy_%_of_the_kick": 1.2}, {"kick_eV": 10.22, "outcome": "F leaves", "after_fs": 80, "steps_calculated": 66, "highest_rise_Å": 4.37, "kinetic_energy_along_the_normal_eV": 1.27, "binding_that_remains_eV": 0.97, "spare_eV": 0.21, "gained_by_changes_of_spin_state_eV": 0.02, "drift_of_the_total_energy_%_of_the_kick": 1.0}], "the_slowest_flight_that_left": {"about": "In r²SCAN, after the kick of 10.22 eV. The rise, the kinetic energy and the pull are along the normal, for the centre of mass of the kicked atoms with any ligands that hung on them, less any that have broken away. Their moment is that within the PAW spheres, which hold only part of it.", "columns": ["fs", "rise_Å", "kinetic_energy_eV", "the_cell's_potential_energy_eV", "pull_back_eV_per_Å", "moment_μB"], "rows": [[5.39, 0.54, 9.0, 1.17, 3.87, 0.0], [11.33, 1.07, 6.73, 3.06, 4.33, 0.0], [16.97, 1.5, 5.0, 4.33, 3.66, 0.0], [25.81, 2.07, 3.27, 5.4, 2.52, 0.0], [34.54, 2.53, 2.38, 6.24, 1.41, 0.33], [45.2, 3.02, 1.88, 7.08, 0.71, 0.45], [57.2, 3.52, 1.59, 7.4, 0.5, 0.43], [70.7, 4.04, 1.38, 7.68, 0.33, 0.43]], "hardest_pull_eV_per_Å": 4.42, "at_a_rise_of_Å": 0.89, "as_F_comes_clear": {"angle_from_the_normal_deg": 29, "kinetic_energy_of_its_sideways_motion_eV": 0.39, "kinetic_energy_of_the_slab_eV": 0.88, "largest_move_of_an_atom_of_the_slab_Å": 1.42}}, "least_energy_of_a_particle_that_could_give_the_kick": {"about": "By the kinematics of one elastic head-on collision, from the r²SCAN threshold. They hold only for one direct hit from behind the atom, as by an electron that has crossed a thin foil, and aren't thresholds for a plasma's ions.", "an_ion_eV": {"He": 17.4, "Ne": 10.0, "Ar": 11.5, "Kr": 16.6, "Xe": 22.7}, "an_electron_keV": 80.4}, "tests_of_the_method": {"The frozen removal energy in r²SCAN on a shifted 2×2 mesh": {"eV": 7.09, "difference_eV": 0.0, "difference_%": 0.0}}, "structure": {"about": "In Å, with atoms counted from 0.", "cell": [[12.878, 0.0, 0.0], [-6.439, 11.153, 0.0], [0.0, 0.0, 25.4]], "symbols": ["Si", "Si", "Si", "Si", "Si", "Si", "Si", "O", "O", "O", "O", "O", "O", "O", "O", "O", "O", "O", "O", "O", "O", "Si", "Si", "Si", "Si", "Si", "Si", "Si", "O", "O", "O", "O", "O", "O", "O", "O", "O", "O", "O", "O", "O", "O", "H", "H", "H", "H", "H", "H", "H", "H", "H", "H", "H", "H", "H", "H", "O", "O", "O", "O", "O", "O", "O", "O", "O", "O", "O", "O", "O", "O", "Si", "Si", "Si", "Si", "Si", "Si", "Si", "O", "O", "O", "O", "O", "O", "O", "O", "O", "O", "O", "O", "O", "O", "Si", "Si", "Si", "Si", "Si", "Si", "Si", "O", "O", "O", "O", "O", "O", "O", "O", "O", "O", "O", "O", "O", "O", "Si", "Si", "Si", "Si", "Si", "Si", "Si", "O", "O", "O", "O", "O", "O", "O", "H", "H", "H", "O", "O", "O", "O", "O", "O", "O", "H", "H", "H", "H", "F", "H", "H", "H", "H", "H", "H", "H", "H"], "positions": [[-0.493, 2.562, 3.098], [-1.413, 7.342, 3.098], [4.106, 0.968, 3.098], [3.186, 5.748, 3.098], [2.267, 10.528, 3.098], [7.786, 4.155, 3.098], [6.866, 8.935, 3.098], [0.478, 3.7, 3.697], [-0.442, 8.48, 3.697], [5.077, 2.107, 3.697], [4.157, 6.887, 3.697], [9.677, 0.514, 3.697], [8.757, 5.293, 3.697], [-5.042, 10.073, 3.697], [-2.709, 11.097, 4.291], [2.81, 4.724, 4.291], [1.891, 9.504, 4.291], [7.41, 3.131, 4.291], [6.49, 7.911, 4.291], [-0.869, 1.538, 4.291], [-1.789, 6.317, 4.291], [-3.974, 10.299, 4.89], [1.545, 3.926, 4.89], [0.625, 8.706, 4.89], [6.144, 2.333, 4.89], [5.224, 7.113, 4.89], [10.744, 0.739, 4.89], [-3.054, 5.519, 4.89], [0.299, 1.628, 2.0], [-0.621, 6.408, 2.0], [4.898, 0.035, 2.0], [3.978, 4.815, 2.0], [3.058, 9.595, 2.0], [8.578, 3.222, 2.0], [7.658, 8.001, 2.0], [-1.658, 3.46, 2.441], [-2.578, 8.24, 2.441], [2.942, 1.867, 2.441], [2.022, 6.647, 2.441], [7.541, 0.274, 2.441], [6.621, 5.054, 2.441], [5.701, 9.833, 2.441], [0.004, 0.703, 2.009], [-0.916, 5.483, 2.009], [-1.836, 10.263, 2.009], [3.683, 3.89, 2.009], [2.764, 8.669, 2.009], [8.283, 2.296, 2.009], [7.363, 7.076, 2.009], [10.314, 3.192, 2.192], [-3.484, 7.972, 2.192], [2.035, 1.599, 2.192], [1.115, 6.379, 2.192], [6.634, 0.006, 2.192], [5.714, 4.786, 2.192], [4.794, 9.565, 2.192], [2.001, 2.515, 5.517], [1.099, 7.302, 5.519], [6.61, 0.917, 5.495], [5.688, 5.7, 5.507], [4.779, 10.485, 5.513], [10.293, 4.113, 5.521], [-3.501, 8.891, 5.507], [-4.648, 11.144, 6.093], [0.876, 4.774, 6.092], [-0.077, 9.543, 6.077], [5.473, 3.179, 6.095], [4.56, 7.963, 6.096], [10.066, 1.585, 6.087], [9.148, 6.372, 6.09], [1.751, 1.472, 6.727], [0.85, 6.255, 6.728], [-0.115, 11.026, 6.696], [5.447, 4.664, 6.725], [4.532, 9.447, 6.728], [10.037, 3.064, 6.724], [-3.749, 7.855, 6.725], [0.311, 1.655, 7.437], [-0.588, 6.446, 7.436], [4.879, 0.089, 7.377], [4.022, 4.873, 7.452], [3.088, 9.656, 7.424], [8.598, 3.258, 7.425], [7.705, 8.084, 7.448], [2.896, 1.703, 7.846], [2.005, 6.473, 7.838], [7.459, 0.072, 7.823], [6.61, 4.889, 7.826], [5.68, 9.671, 7.846], [-1.693, 3.27, 7.847], [-2.589, 8.07, 7.83], [-0.422, 2.572, 8.547], [-1.313, 7.387, 8.533], [4.186, 1.008, 8.512], [3.275, 5.791, 8.556], [2.318, 10.574, 8.506], [7.879, 4.194, 8.531], [6.962, 8.998, 8.56], [0.627, 3.649, 9.113], [-0.254, 8.477, 9.062], [5.261, 2.086, 9.041], [4.309, 6.886, 9.13], [9.749, 0.596, 8.998], [8.953, 5.269, 9.064], [-4.889, 10.097, 9.138], [3.752, 0.165, 9.815], [2.787, 4.939, 9.837], [1.893, 9.751, 9.829], [7.403, 3.36, 9.83], [6.483, 8.139, 9.838], [-0.926, 1.718, 9.836], [-1.784, 6.562, 9.84], [-3.91, 10.433, 10.393], [1.557, 4.045, 10.381], [0.654, 8.852, 10.353], [6.161, 2.459, 10.335], [5.298, 7.186, 10.382], [10.617, 0.957, 10.301], [-3.024, 5.663, 10.351], [1.738, 0.198, 11.481], [0.641, 4.968, 11.377], [-0.273, 9.776, 11.341], [5.239, 3.366, 11.338], [4.464, 7.917, 11.571], [9.746, 1.866, 11.328], [8.91, 6.56, 11.341], [1.071, -0.289, 12.026], [4.278, 3.186, 11.353], [3.498, 7.976, 11.481], [2.313, 2.82, 11.117], [1.376, 7.617, 11.1], [6.907, 1.231, 11.083], [6.133, 5.922, 10.973], [6.484, 9.722, 12.79], [-2.279, 4.435, 11.103], [-3.171, 9.156, 11.064], [5.714, 5.073, 11.233], [5.685, 9.357, 12.37], [6.747, 9.095, 13.472], [-1.228, 9.568, 11.354], [11.071, -0.373, 11.034], [8.789, 1.656, 11.377], [1.946, 1.934, 11.339], [-3.58, 8.28, 11.235], [7.95, 6.357, 11.299], [6.523, 0.343, 11.263], [0.988, 6.736, 11.284], [-2.705, 3.577, 11.308], [-0.318, 4.781, 11.382]], "held_atoms": [0, 1, 2, 3, 4, 5, 6, 7, 8, 9, 10, 11, 12, 13, 14, 15, 16, 17, 18, 19, 20, 21, 22, 23, 24, 25, 26, 27, 28, 29, 30, 31, 32, 33, 34, 35, 36, 37, 38, 39, 40, 41, 42, 43, 44, 45, 46, 47, 48, 49, 50, 51, 52, 53, 54, 55], "kicked_atoms": [140], "direction_of_the_kick": [0, 0, 1], "moves_of_over_0.2_Å_by_the_end_of_the_trial_at_10.22_eV": {"O 86": [0.2, 0.07, 0.09], "O 89": [-0.11, -0.29, 0.2], "Si 91": [-0.01, -0.17, 0.15], "Si 95": [0.08, -0.11, 0.18], "O 98": [-0.09, -0.12, 0.16], "O 102": [0.24, -0.49, 0.51], "O 107": [-0.11, -0.18, 0.04], "O 110": [0.03, -0.03, 0.26], "Si 117": [-0.04, 0.13, 0.32], "O 124": [-0.16, 0.11, 0.19], "H 126": [0.22, 0.06, 0.2], "O 133": [0.34, 0.06, 0.42], "H 137": [0.31, 0.72, 1.19], "H 138": [-0.19, 0.25, -1.09], "F 140": [-0.53, 1.45, 4.37], "H 141": [-0.15, 0.0, 0.23], "H 147": [-0.04, 0.23, 0.31]}}, "run_times": ["r²SCAN relaxation in VASP (149 atoms): 1,128 s on 32 vCPUs (AMD EPYC).", "single point in VASP (r²SCAN), 6 runs (148 to 149 atoms): 154 to 687 s each on 32 vCPUs (AMD EPYC, Intel Xeon).", "single points of a free atom or molecule in VASP, in several spin states (r²SCAN) (1 atoms): 45 s on 16 vCPUs (AMD EPYC).", "a leg of a r²SCAN trajectory in VASP, 7 runs (149 atoms): 1,595 to 4,788 s each on 32 vCPUs (AMD EPYC, Intel Xeon).", "single points in VASP (r²SCAN, r²SCAN+rVV10, PBEsol, RPBE), 2 runs (148 to 149 atoms): 161 to 323 s each on 32 vCPUs (AMD EPYC).", "single points of a free atom or molecule in VASP, in several spin states (r²SCAN, r²SCAN+rVV10, PBEsol, RPBE) (1 atoms): 59 s on 16 vCPUs (AMD EPYC).", "r²SCAN single point in VASP, with Bader's charges by critic2 (149 atoms): 124 s on 32 vCPUs (AMD EPYC).", "single points in VASP (r²SCAN, HSE06), 2 runs (148 to 149 atoms): 502 to 1,067 s each on 32 vCPUs (AMD EPYC, Intel Xeon).", "single points of a free atom or molecule in VASP, in several spin states (r²SCAN, HSE06) (1 atoms): 47 s on 16 vCPUs (AMD EPYC)."]}